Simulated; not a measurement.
{"property": "how strain changes a point defect's energies", "host": "fluorite-type CoSi2", "formula": "CoSi2", "defect": "B on a site of Si", "symbol": "B_Si", "method": "Plane-wave PAW DFT in our DFT code, in a supercell of 96 sites with 6×6×6 k-points, Methfessel–Paxton smearing of 0.2 eV and the defect's own symmetry, at 0 K and without vibrations, dispersion or spin–orbit coupling. It started on that site and was rattled and relaxed, and no other site was searched. PBEsol relaxed the atoms to 0.005 eV/Å without strain, and to 0.01 at each strain of the series. r²SCAN and RPBE each moved the atoms again, without strain. Each method has its own lattice and elastic constants, and its cutoff's middle is 390 eV in PBEsol, 570 eV in r²SCAN and 390 eV in RPBE. Each relaxed cell was searched for lower electronic states of that symmetry. A strained one starts from the unstrained structure and magnetic order, so another form may come lower under strain. Dipoles come from the stress less the perfect supercell's, averaged over the defect's own symmetry.", "known_error": "On about 4×4×4 k-points the main method (PBEsol, or RPBE in Fe, Co and Ni) missed 63 measured volumes of solutes and vacancies in elemental metals by just over 25% of their mean size on average, with every clear sign right, which narrowly fails a mark that was set beforehand. It was worst in iron and for both vacancies that were checked, whose contractions came out about twice the measured ones. No compound was checked. The series' departures from straight lines depend on the k-mesh, and are unsure.", "definitions": "Strain and stress are positive in tension. The conventional cell's a lies along x and its b in the plane of x and y, and tensors are listed as xx, yy, zz, yz, xz and xy. The elastic dipole is minus the formation energy's slope in the strain, with the atoms' chemical potentials fixed. The relaxation volume is that energy's slope in the pressure, where 1 Å³ is 6.24 meV/GPa. It's the crystal's change of volume at a fixed number of sites. An atom's listed neighbours are only its nearest, and may leave out bonds that are over about a tenth longer. Under biaxial strain the crystal is a film on the named plane with a free face, and under uniaxial stress a bar along the named direction with free sides, both by linear elasticity.", "notes": [], "host_crystal": {"space_group": "Fm-3m", "a_b_c_Å": {"PBEsol": [5.312, 5.312, 5.312], "r²SCAN": [5.315, 5.315, 5.315], "RPBE": [5.391, 5.391, 5.391]}, "volume_per_atom_Å3": {"PBEsol": 12.49, "r²SCAN": 12.51, "RPBE": 13.05}, "bulk_modulus_GPa": {"PBEsol": 194, "r²SCAN": 197, "RPBE": 171}, "elastic_constants_in_PBEsol_GPa": {"C11": 263, "C12": 160, "C44": 96}}, "structure_in_PBEsol": {"point_group_within_0.04_Å": "3m", "in_words": "One B has 4 Co at 2.02 to 2.03 Å, and lies 0.58 Å from a site of Si, which in the perfect crystal has 4 neighbours at a mean 2.30 Å. The host's other largest moves are Co by 0.86 Å.", "nearest_atoms_Å": ["B 0.00 0.00 0.00", "Co 1.16 1.16 -1.16", "Co -0.88 -0.88 -1.60", "Co -0.88 1.60 0.88", "Co 1.60 -0.88 0.88"]}, "Bader_charges_and_volumes_in_PBEsol": "B -0.18 e and 8.6 Å³; the perfect host's Co -1.17 e and 13.5 Å³; the perfect host's Si +0.58 e and 12.0 Å³", "elastic_dipole_eV": {"PBEsol": [-6.8, -6.8, -6.8, 1.9, 1.9, -1.9], "r²SCAN": [-6.7, -6.7, -6.7, 1.8, 1.8, -1.8], "RPBE": [-6.1, -6.1, -6.1, 1.6, 1.6, -1.6]}, "relaxation_volume_Å3": {"PBEsol": -5.6, "r²SCAN": -5.4, "RPBE": -5.8}, "slopes_of_the_formation_energy": {"meV_per_%_of_biaxial_strain": {"(0 0 1)": {"PBEsol": 53, "r²SCAN": 53, "RPBE": 46}}, "meV_per_%_of_strain_under_uniaxial_stress": {"[1 0 0]": {"PBEsol": 16, "r²SCAN": 17, "RPBE": 14}}}, "agreement_of_the_methods": "Each of the defect's volumes and slopes has 3 methods. Of the 3 that aren't close to zero, they agree on every sign, and their range is a median 14% of the largest size. With PBEsol in VASP at 600 eV, on the same lattice, elastic constants and k-points, the relaxation volume of the defect is -5.6 Å³ against -5.6, which differs by 0% of the host's volume per atom. Its dipole's components change by up to 0.0 eV and its principal values by 0.0, of at most 10.6.", "series_in_PBEsol": {"hydrostatic_pressure": {"volume_change_%": [-1.5, 0.0, 1.5], "pressure_GPa": [3.02, 0.0, -2.81], "defect": {"change_in_formation_energy_meV": [-106, 0, 98], "mean_distance_from_B_to_its_4_nearest_Co_Å": [2.018, 2.025, 2.032]}}, "biaxial_strain_on_(0 0 1)": {"strain_%": [-2.0, -1.0, 0.0, 1.0, 2.0], "stress_GPa": [-4.57, -2.27, 0.0, 2.28, 4.63], "volume_change_per_unit_strain": 0.78, "defect": {"change_in_formation_energy_meV": [-111, -54, 0, 52, 102], "mean_distance_from_B_to_its_4_nearest_Co_Å": [2.02, 2.022, 2.025, 2.031, 2.038]}}, "uniaxial_stress_along_[1 0 0]": {"strain_%": [-1.0, 0.0, 1.0], "stress_GPa": [-1.47, 0.0, 1.36], "volume_change_per_unit_strain": 0.24, "defect": {"change_in_formation_energy_meV": [-16, 0, 16], "mean_distance_from_B_to_its_4_nearest_Co_Å": [2.025, 2.025, 2.027]}}}, "run_times": ["PBEsol relaxation, in our DFT code (96 atoms): 55 s on 16 vCPUs (Intel Xeon).", "PBEsol relaxation and search for lower states of the perfect supercell, in our DFT code (96 atoms): 55 s on 16 vCPUs (AMD EPYC).", "PBEsol relaxation and search for lower states, in our DFT code (96 atoms): 330 s on 16 vCPUs (AMD EPYC).", "PBEsol relaxations and searches for lower states under strain of the perfect supercell, in our DFT code, 3 runs (96 atoms): 101 to 382 s each on 16 vCPUs (AMD EPYC).", "PBEsol relaxations and searches for lower states under strain, in our DFT code (96 atoms): 448 s on 16 vCPUs (AMD EPYC).", "PBEsol relaxations and searches for lower states under strain, in our DFT code, in which at least one calculation stopped for want of memory, 2 runs (96 atoms): 235 to 296 s each on 16 vCPUs (AMD EPYC).", "PBEsol relaxations and searches for lower states under strain, in our DFT code, 2 runs (96 atoms): 796 to 1,046 s each on 32 vCPUs (AMD EPYC).", "r²SCAN relaxation and search for lower states of the perfect supercell, in our DFT code (96 atoms): 144 s on 16 vCPUs (AMD EPYC).", "r²SCAN relaxation and search for lower states, in our DFT code, in which at least one calculation stopped for want of memory (96 atoms): 649 s on 16 vCPUs (AMD EPYC).", "r²SCAN relaxation and search for lower states, in our DFT code (96 atoms): 450 s on 32 vCPUs (AMD EPYC).", "RPBE relaxation and search for lower states of the perfect supercell, in our DFT code (96 atoms): 84 s on 16 vCPUs (AMD EPYC).", "RPBE relaxation and search for lower states, in our DFT code (96 atoms): 378 s on 16 vCPUs (AMD EPYC)."]}